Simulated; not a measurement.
{"formula": "La2GeSb", "space_group": "Cmcm", "property": "optical response and colour of a metal", "method": {"name": "r²SCAN+rVV10", "program": "dft", "known_error": "In our tests on 21 metals, its reflectance near 633 nm missed the measured one by 4 percentage points in the median, but by 19 to 28 in copper, TiN and AuAl₂, and in an earlier test by 38 in VN."}, "notes": ["The spectrum is that of independent particles, without local fields or spin–orbit coupling. The free electrons' damping isn't calculated, but taken as 0.1 eV. The transitions between bands are smeared by 0.1 eV, and their lifetimes, which would smooth peaks and dips, are left out.", "A reflectance is a flat surface's at normal incidence, and the colour is that of its mirror reflection in daylight. They and ε are means over polarisations. The film is free-standing and has that mean ε, and the sunlight is AM1.5G. The sphere is far smaller than the wavelength, and a value for a range is a mean over photon energy.", "r²SCAN+rVV10 misplaces the f levels of La, so the transitions from or to them are unreliable.", "The lowest plasmon is taken as the first energy at which ε₁ rises through zero with an ε₂ under 2, or under 5 if that zero is sharp. The strongest peak of energy loss can lie far higher. Over 8 eV ε₁ often grazes zero, so the plasmon can be many eV wide, and another zero could have counted. Its energy hasn't been tested against measurement."], "values": {"unscreened_plasma_energy_of_free_electrons_eV": 2.31, "least_unscreened_plasma_energy_over_polarisations_eV": 1.91, "polarisation_of_plasmon_and_onset": "along c", "lowest_plasmon_eV": 13.69, "interband_onset_eV": null, "reflectance_percent": {"450 nm": 43, "550 nm": 40, "633 nm": 41, "650 nm": 41}, "permittivity_at_633_nm": {"ε1": 8.0, "ε2": 13}, "interband_ε2": {"0.5 eV": 18, "0.75 eV": 17, "1 eV": 16, "1.25 eV": 12, "1.5 eV": 10, "2 eV": 13, "3 eV": 12, "5 eV": 8.0}, "colour_CIELAB": {"L*": 70, "a*": 1, "b*": -2, "C*": 2}, "sunlight_absorbed_by_an_opaque_piece_percent": 58, "daylight_through_a_10_nm_film_percent": 34, "width_of_hyperbolic_range_eV": 0.0, "absorption_of_a_small_sphere_in_water_um2_per_um3": {"400 to 700 nm": 12, "700 to 1350 nm": 6.0}, "mean_interband_ε2_from_800_to_2500_nm": 14}, "structure": {"cell": {"a": 4.654, "b": 24.632, "c": 4.347}, "sites": [["La", "4c", 0, 0.0608, 0.25], ["La", "4c", 0, 0.3183, 0.25], ["Ge", "4c", 0, 0.4623, 0.25], ["Sb", "4c", 0, 0.1876, 0.25]], "relaxed_in": "r²SCAN+rVV10", "starting_structure": "a calculated one from the Alexandria database"}, "ground_state": {"method": "r²SCAN+rVV10", "program": "dft", "energy_above_hull_meV_per_atom": 73, "magnetic_order": "none"}, "notes_on_the_results": {"notes": ["The free electrons' plasma energy is 2.31 eV (1.9 along a, 1.9 along b and 2.9 along c). The plasmon is given for light polarised along c, where the crystal conducts best. That polarisation's ε₁ first rises through zero at 0.66 eV, but with an ε₂ of 21 that is too damped to count as a plasmon. The lowest zero that is sharp, or has little loss, is the plasmon at 13.69 eV.", "Up to 8 eV, the mean ε₂ of the transitions between bands has a local peak of 14 at 3.3 eV. For light polarised along c, the ε₂ of the transitions between bands is already over 1 at 0.3 eV, the lowest energy that is looked at, so no onset is given. A clear window, in which it stays under 1 just above the plasmon, is looked for only where the plasmon lies under 5 eV.", "At 633 nm, depending on the polarisation, it reflects 36% along a, 43% along b and 44% along c, a contrast of 8 points.", "Between 0.5 and 5 eV, a small sphere of it in water absorbs with its most prominent peak at 1.28 eV, where its cross-section for each volume is 7.3 μm² per μm³ and ε is 3.6 + 10i for the polarisation that absorbs most. By 5 eV that cross-section has risen further, to 52. The sphere's plasmon needs ε₁ near −3.5 and a small ε₂.", "From 3.64 eV to 4.84 eV, ε₁ is negative for one polarisation and positive for another, and that is the widest of several such stretches. But to count as hyperbolic it has to be larger in size than ε₂ in both, and no such range is 0.05 eV wide. Within that stretch it comes nearest at 4.00 eV, where ε is 0.96 + 9.7i along a, −1.8 + 10i along b and −1.5 + 10i along c."]}, "run_times": {"this_property": ["r²SCAN+rVV10 single point with independent-particle optics (8 atoms, 240 k-points, 168 bands, k·p interpolation between the k-points): 1.9 min on 4 vCPUs (AMD EPYC)."]}}